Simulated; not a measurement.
{"material": "amorphous Ge₃₂Sb₁₅Te₅₃", "family": "selector and phase-change alloys", "design": {"base": "Te", "second": "Sb", "second_percent": 15, "third": "Ge", "third_percent": 32, "fourth": null, "fourth_percent": 0}, "nominal_atomic_percent": {"Ge": 32.0, "Sb": 15.0, "Te": 53.0}, "method": "One cell of this glass, which learned potentials quenched from the melt and DFT then relaxed. One cell's values scatter about the glass's. The melts were cooled under a load, which was chosen to bring six trial glasses near their measured densities. So fast a quench leaves more disorder than a real glass has, and the composition may really crystallise or unmix. VASP then calculated the cells in r²SCAN+rVV10 at one k-point, without spin. A learned potential proposes how the ions follow a strain or a field, and directions in which it slides are pinned. That can leave one cell's modulus a fifth too high. The moduli are Voigt's averages, an upper bound. Neighbours are counted within 0.4 Å of the sum of their covalent radii but not across four-membered rings, and their means are over the atoms. The mean bond length averages each kind of bond's median. The formation energy is from the elements' crystals and molecules, with no correction. The electrons' responses are plain r²SCAN's. The spectrum is of independent electrons on a finer mesh, with the empty bands raised by HSE06's shift. Tauc's line is fitted where α is 100,000 to 400,000 per cm. The index is at 1550 nm, from that spectrum alone. The index leaves out the defects' absorption, below the Tauc gap or under 0.25 eV in r²SCAN. A nearly gapless cell's index can be a fifth from the others'.", "check_against_measurements": {"summary": "Against measurements on chalcogenide films and glasses, this method's mean error, and its root-mean-square error in a change, were: density 3% low and 4% (32 cases, and 1 with no value); Young's modulus 14% low and 20% (32 cases); index 7% high and 11% (18 cases); dielectric constant κ 4% high and 24% (8 cases, and 2 with no value); Tauc gap 22% low and 29% (27 cases). Over amorphous materials of all sorts, they were 1% high and 2% for 50 bond lengths, and 1% high and 13% for 53 coordination numbers. Between like materials the Tauc gap did no better than predicting no change. There were too few cases to judge dielectric constant κ. No formation energy or thermal conductivity was compared.", "properties": {"density": {"bar": "met", "least_change_taken_as_resolved": "10%"}, "Young's modulus": {"bar": "missed, with an error in a change of 20%, against a bar of 13% and 44% for predicting no change", "least_change_taken_as_resolved": "22%"}, "refractive index": {"bar": "missed, with an error in a change of 11%, against a bar of 3.5% and 22% for predicting no change", "least_change_taken_as_resolved": "13%"}, "mean bond length": {"bar": "missed, with an error in a change of 2.7% among films, against a bar of 2% and 22% for predicting no change", "least_change_taken_as_resolved": "4%"}, "mean coordination number": {"bar": "missed, with an error in a change of 13% (15% among films), against a bar of 10% and 69% for predicting no change", "least_change_taken_as_resolved": "17%"}}, "failed": {"Tauc gap, between like materials": "an error in a change of 29%, against a bar of 9% and 24% for predicting no change"}}, "atoms_in_the_cell": {"Ge": 32, "Sb": 16, "Te": 54}, "density_g_per_cm3": 5.712, "youngs_modulus_gpa": 26.356, "mean_coordination": 2.882, "mean_bond_length_angstrom": 2.808, "formation_energy_ev_per_atom": 0.047, "refractive_index": 5.113, "tauc_gap_ev": 0.259, "bulk_modulus_gpa": 20.81, "shear_modulus_gpa": 10.224, "hse06_gap_between_levels_at_gamma_ev": 0.485, "failures": ["It gave no response to a field. Its gap in r²SCAN is under 0.25 eV, which is too narrow for a finite field."], "structure_from_the_learned_potential": {"cubic_cell_side_angstrom": 14.688, "positions_angstrom": {"Ge": [[4.8, 12.382, 8.903], [5.803, 12.731, 4.378], [13.449, 4.576, 3.305], [7.341, 9.628, 4.153], [7.798, 1.568, 9.493], [14.343, 14.068, 2.329], [2.132, 2.517, 2.024], [11.56, 2.806, 3.753], [8.227, 2.345, 13.374], [1.802, 14.324, 9.189], [12.746, 2.778, 12.068], [5.945, 6.522, 1.381], [11.372, 1.743, 8.789], [10.423, 7.22, 2.573], [13.825, 6.832, 1.717], [14.481, 8.662, 5.151], [14.635, 10.563, 1.323], [11.044, 5.006, 7.021], [8.615, 5.71, 3.749], [3.204, 12.451, 4.183], [1.488, 12.817, 6.005], [1.755, 4.07, 12.815], [10.785, 12.633, 12.687], [0.688, 4.624, 5.147], [7.318, 5.159, 8.423], [4.573, 1.542, 13.012], [12.732, 4.986, 13.285], [5.488, 9.792, 12.916], [4.09, 10.632, 1.531], [11.094, 11.281, 1.96], [12.743, 1.213, 5.157], [4.131, 3.919, 8.918]], "Sb": [[14.436, 10.773, 9.038], [5.508, 5.693, 12.87], [8.197, 9.428, 12.684], [11.59, 13.478, 5.568], [10.129, 8.721, 8.806], [7.165, 13.457, 12.526], [1.671, 0.269, 13.279], [9.719, 11.04, 7.094], [6.21, 8.497, 9.029], [14.576, 12.729, 12.469], [8.746, 4.943, 14.287], [13.597, 8.758, 12.609], [12.663, 6.318, 9.607], [9.714, 13.723, 3.341], [4.436, 3.549, 4.97], [10.008, 12.722, 9.459]], "Te": [[4.767, 12.185, 13.604], [0.316, 6.248, 13.965], [3.217, 5.808, 11.256], [11.265, 6.802, 12.062], [10.064, 3.865, 9.575], [14.18, 13.81, 7.951], [8.184, 7.876, 0.618], [6.358, 2.732, 7.415], [12.639, 13.142, 14.501], [11.315, 4.698, 0.819], [3.669, 9.862, 4.144], [6.586, 10.977, 6.354], [2.099, 12.958, 1.787], [6.25, 7.172, 4.071], [0.515, 1.0, 4.307], [1.701, 10.291, 6.984], [1.935, 1.723, 10.819], [5.63, 14.625, 10.283], [4.122, 9.242, 10.74], [6.376, 3.225, 11.57], [13.371, 11.972, 3.839], [9.66, 0.611, 11.96], [0.9, 6.738, 6.651], [3.53, 14.249, 7.2], [4.18, 1.297, 3.325], [12.278, 6.59, 4.591], [2.502, 4.99, 3.2], [12.226, 8.973, 0.769], [9.49, 0.334, 7.555], [9.488, 3.48, 5.291], [7.615, 11.245, 10.31], [7.399, 0.159, 4.544], [3.79, 3.639, 14.634], [14.385, 4.18, 10.386], [10.709, 1.217, 1.863], [4.882, 6.25, 7.649], [12.408, 9.654, 7.238], [2.483, 12.173, 10.442], [1.231, 10.409, 13.53], [7.524, 4.005, 1.98], [12.753, 0.069, 10.338], [7.545, 6.899, 10.968], [13.208, 2.763, 7.201], [8.877, 6.94, 6.867], [6.634, 0.696, 0.055], [6.686, 11.326, 2.223], [9.033, 11.733, 14.455], [4.165, 8.326, 14.682], [9.992, 9.563, 4.024], [0.287, 8.04, 10.135], [1.139, 8.378, 2.588], [11.744, 10.548, 11.187], [2.302, 3.093, 6.814], [14.367, 2.084, 14.169]]}}, "structure_relaxed_by_dft": {"cubic_cell_side_angstrom": 14.805, "positions_angstrom": {"Ge": [[4.572, 12.633, 9.342], [5.598, 13.059, 4.82], [13.606, 4.671, 3.403], [7.222, 9.918, 4.083], [8.007, 1.565, 9.524], [14.748, 14.164, 2.254], [2.167, 2.425, 2.232], [11.77, 2.858, 3.656], [8.486, 2.294, 13.502], [0.68, 0.376, 9.057], [12.795, 2.635, 12.14], [5.9, 6.643, 1.37], [11.591, 1.466, 8.844], [10.187, 7.349, 2.593], [13.724, 6.607, 1.614], [14.219, 8.437, 5.089], [14.691, 10.314, 1.446], [11.221, 4.857, 7.116], [8.512, 5.854, 3.919], [3.188, 12.378, 4.2], [2.174, 12.637, 6.418], [1.675, 3.974, 12.835], [10.838, 12.76, 12.946], [0.61, 4.415, 5.346], [7.495, 5.208, 8.59], [4.792, 1.624, 13.054], [12.704, 4.958, 13.246], [5.458, 9.942, 12.924], [4.038, 10.831, 1.379], [11.341, 11.643, 1.765], [12.94, 1.177, 5.003], [4.404, 4.012, 9.225]], "Sb": [[0.031, 11.105, 9.083], [5.266, 5.624, 13.011], [8.2, 9.542, 12.712], [11.653, 13.623, 5.307], [10.071, 8.773, 8.828], [7.225, 13.563, 12.631], [1.569, 0.342, 13.822], [10.065, 10.993, 6.997], [6.193, 8.654, 9.099], [14.727, 12.914, 12.767], [8.72, 5.063, 14.329], [13.613, 8.782, 12.753], [13.185, 6.327, 9.484], [9.606, 13.96, 3.24], [4.495, 3.705, 5.248], [10.228, 12.632, 9.453]], "Te": [[4.701, 12.372, 13.576], [0.148, 6.233, 14.088], [3.129, 5.726, 11.174], [11.446, 6.805, 11.8], [10.35, 3.621, 9.679], [14.576, 13.348, 7.102], [8.155, 7.953, 0.493], [6.732, 2.821, 7.433], [12.656, 13.444, 14.779], [11.27, 5.002, 0.707], [3.37, 9.857, 3.923], [6.52, 11.067, 6.359], [2.595, 13.432, 1.899], [6.213, 7.456, 4.025], [0.692, 0.918, 4.36], [2.134, 10.197, 7.373], [2.3, 1.683, 11.407], [5.701, 0.073, 10.471], [4.09, 9.568, 10.702], [6.547, 3.305, 11.656], [13.57, 12.07, 3.628], [9.765, 0.46, 11.939], [0.665, 6.672, 6.727], [4.03, 14.314, 7.195], [4.384, 1.501, 3.477], [12.165, 6.585, 4.609], [2.485, 4.88, 3.454], [12.27, 9.172, 0.856], [9.617, 0.095, 7.637], [9.797, 3.321, 5.32], [7.73, 11.446, 10.263], [7.415, 0.242, 4.806], [3.802, 3.713, 14.732], [14.569, 4.002, 10.469], [10.604, 1.379, 1.833], [5.077, 6.28, 7.768], [12.495, 9.528, 7.396], [1.967, 12.989, 10.419], [1.22, 10.49, 13.695], [7.551, 4.171, 1.951], [13.107, 14.678, 10.388], [7.449, 7.088, 11.063], [13.452, 2.452, 7.242], [9.091, 6.767, 6.931], [6.868, 0.676, 0.059], [6.501, 11.763, 2.32], [9.007, 11.78, 14.592], [4.13, 8.39, 14.61], [9.833, 9.666, 3.936], [0.394, 8.165, 10.359], [0.926, 8.039, 2.628], [11.929, 10.79, 11.435], [2.498, 3.223, 7.235], [14.378, 2.243, 14.401]]}}, "run_times": ["melt and quench on a learned NEP in LAMMPS, and an anneal on PET-MAD-S 1.6, 6 runs (96 to 102 atoms): 663 to 1,379 s each on 4 vCPUs (AMD EPYC, Intel Xeon).", "r²SCAN+rVV10 relaxation in VASP, 6 runs (96 to 102 atoms): 479 to 1,379 s each on 16 vCPUs (AMD EPYC, Intel Xeon).", "r²SCAN response to a field in VASP, with no result, 3 runs: 74 to 149 s each on 16 vCPUs (AMD EPYC, Intel Xeon).", "r²SCAN+rVV10 elastic constants in VASP, 6 runs (96 to 102 atoms): 849 to 1,770 s each on 16 vCPUs (AMD EPYC, Intel Xeon).", "HSE06 levels in VASP, 4 runs (96 to 102 atoms): 144 to 191 s each on 16 vCPUs (AMD EPYC, Intel Xeon).", "r²SCAN optical spectrum in VASP, 4 runs (96 to 102 atoms): 443 to 625 s each on 16 vCPUs (AMD EPYC, Intel Xeon).", "r²SCAN response to a field in VASP (98 atoms): 1,706 s on 16 vCPUs (Intel Xeon).", "r²SCAN+rVV10 force constants in VASP (98 atoms): 633 s on 16 vCPUs (AMD EPYC)."]}